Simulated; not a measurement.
{"formula": "Ba2MgSn6", "space_group": "P-3m1", "property": "Bader charges", "method": {"name": "r²SCAN, with Bader's analysis of the density", "program": "our DFT code", "known_error": "In our tests on over 100 crystals, our DFT code's and VASP's mean charges of an element differed by 0.01 e in the median, and by about 0.3 e at most, in perchlorates, where our DFT code's match a calculation with all the electrons."}, "notes": ["A Bader charge is not an oxidation state: in a salt it's usually smaller, and in an alloy it also counts how the atoms share the space.", "Our own script averages the atoms' charges, and gives any maximum of the density on a bond between two like atoms of a non-metal or metalloid to those atoms.", "Electrons between the atoms, as in an electride, count as an atom's unless the density has a maximum there.", "The values leave out spin–orbit coupling.", "The remaining notes are on the crystal's structure and ground state.", "r²SCAN puts grey tin, the reference for Sn, about 0.1 eV per atom too far below white tin, the metal (against the real difference in Mehl et al., arXiv:2010.07168). So a metal's formation energy can be about 0.1 eV too high for each Sn atom, as our fit to measured intermetallics also finds, with a wide scatter. That changes its energy above the hull only where elemental Sn is a competing phase."], "values": {"mean_charges_e": {"Ba": 1.22, "Mg": 1.43, "Sn": -0.65}, "mean_basin_volumes_Å3": {"Ba": 28.7, "Mg": 8.8, "Sn": 34.7}}, "structure": {"cell": {"a": 7.053, "c": 6.363}, "sites": [["Ba", "2d", "1/3", "2/3", 0.1586], ["Mg", "1a", 0, 0, 0], ["Sn", "6i", 0.1805, 0.8195, 0.6613]], "relaxed_in": "r²SCAN", "starting_structure": "a calculated one from the Alexandria database"}, "ground_state": {"method": "r²SCAN", "program": "our DFT code", "energy_above_hull_meV_per_atom": 35, "magnetic_order": "none"}, "run_times": {"this_property": ["Our DFT code, r²SCAN single point with Bader charges (9 atoms, 384 k-points): 27 s on 4 vCPUs (AMD EPYC)."]}}